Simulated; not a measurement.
{"formula": "Y2Au5F21", "space_group": "P2/c", "property": "effective masses", "method": {"name": "r²SCAN without spin–orbit coupling or phonons, as the bare bands' conductivity masses, averaged over each edge's carriers at 300 K", "program": "The DFT code and BoltzTraP2 26.3.1"}, "notes": ["A carrier's mass is the harmonic mean over directions.", "The distance to the next band is the least at one k-point, among the states within 0.1 eV of the edge.", "A density-of-states mass gives the effective density of states at 300 K, and can lie under the conductivity mass where a band isn't parabolic.", "Spin–orbit coupling on its heavy atoms can change the masses markedly.", "Values are capped at 50 mₑ. A heavier mass is only rough, and the interpolation's noise can make it far too light.", "Coordinates of k are in the reciprocal axes of the conventional cell.", "The remaining notes are on the crystal's structure and ground state.", "In our tests on compounds of Rh, Ir, Pd, Pt or Au with oxygen or a halogen, the gap in r²SCAN was typically 30 to 50% narrower than HSE06's, which may itself be too wide.", "With spin–orbit coupling a gap in r²SCAN is usually too narrow, so it needn't be nearer the real one than the gap without."], "caution": "Some of these results are doubtful; see the notes after them.", "structure": {"cell": {"a": 9.006, "b": 7.952, "c": 14.763, "beta": 126.43}, "sites": [["Y", "4g", 0.3137, 0.3296, 0.4983], ["Au", "2e", 0, 0.9738, 0.25], ["Au", "4g", 0.1931, 0.4387, 0.7072], ["Au", "4g", 0.3728, 0.1736, 0.0976], ["F", "2b", 0.5, 0.5, 0], ["F", "4g", 0.0342, 0.46, 0.416], ["F", "4g", 0.101, 0.1983, 0.8619], ["F", "4g", 0.1028, 0.1422, 0.369], ["F", "4g", 0.1939, 0.2953, 0.6018], ["F", "4g", 0.1922, 0.4145, 0.311], ["F", "4g", 0.2437, 0.1636, 0.1628], ["F", "4g", 0.3608, 0.417, 0.1056], ["F", "4g", 0.3789, 0.0681, 0.5913], ["F", "4g", 0.4135, 0.3198, 0.8224], ["F", "4g", 0.4826, 0.1739, 0.4621]], "relaxed_in": "r²SCAN", "starting_structure": "a measured one from the Crystallography Open Database"}, "values": {"electron_mass_mₑ": 7.6, "electron_masses_by_direction_mₑ": {"at 5° from the normal to the ab plane": 3.5, "at 5° from a": 13, "along b": 34}, "electron_density_of_states_mass_mₑ": 6.2, "effective_density_of_conduction_states_at_300_K_per_cm3": 3.8e+20, "conduction_bottom_at": "Γ", "distance_to_the_next_conduction_band_eV": 0.0, "hole_mass_mₑ": 28, "hole_masses_by_direction_mₑ": {"at 6° from [10−1]": 16, "along b": 28, "at 26° from the normal to the bc plane": "over 50"}, "hole_density_of_states_mass_mₑ": 20, "effective_density_of_valence_states_at_300_K_per_cm3": 2.2e+21, "valence_top_at": "zone-boundary point k = (0.5, 0, 0)", "distance_to_the_next_valence_band_eV": 0.0}, "ground_state": {"method": "r²SCAN", "program": "dft", "energy_above_hull_meV_per_atom": 0, "magnetic_order": "none"}, "notes_on_the_results": {"notes": ["The valence band comes within 0.02 eV of its top at Γ too.", "Holes, whose edge lies at the zone-boundary point k = (0.5, 0, 0): 16.4 mₑ at 6° from [10−1], 27.6 along b and 95 at 26° from the normal to the bc plane, with a harmonic mean of 27.9. Their band comes within 0.02 eV of that edge at Γ, where the gap counts as direct. Their density-of-states mass, with all bands and valleys, is 19.6 mₑ. At the edge's own wavevector, the next band lies 0.04 eV lower. Among the states within 0.1 eV of the edge, that vertical distance falls to zero.", "A check of the slopes at some points suggests that the interpolation makes the holes about 14% too heavy.", "The remaining notes are on the crystal's structure and ground state.", "The ground state's band edges weren't searched for again with spin–orbit coupling, so its gap with that may be too wide."], "on_the_method": {"known_error": "We have no test on bands as narrow as its electrons' and holes', whose masses depend strongly on the functional, and whose real carriers often hop as small polarons."}}, "run_times": {"this_property": ["r²SCAN single point with band energies, 8 runs (56 atoms, 18 k-points): from 15 s (bands at 1 k-point) to 2.2 min (bands at 160 k-points) on 16 vCPUs (AMD EPYC), summing to 13 min.", "BoltzTraP2, band interpolation and Boltzmann transport (56 atoms, 28 bands, 301 irreducible k-points): 5 s on 4 vCPUs (Intel Xeon).", "Together these used 3.5 vCPU-hours."]}}